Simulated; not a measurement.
{"material": "amorphous Ge₄₂S₅₈", "family": "infrared chalcogenide glasses", "design": {"base": "Ge", "second": "S", "second_percent": 58, "third": null, "third_percent": 0, "fourth": null, "fourth_percent": 0}, "nominal_atomic_percent": {"Ge": 42.0, "S": 58.0}, "method": "One cell of this glass, which learned potentials quenched from the melt and DFT then relaxed. One cell's values scatter about the glass's. The melts were cooled under a load, which was chosen to bring six trial glasses near their measured densities. So fast a quench leaves more disorder than a real glass has, and the composition may really crystallise or unmix. VASP then calculated the cells in r²SCAN+rVV10 at one k-point, without spin. A cell counts as relaxed if no force is over 0.15 eV/Å. A learned potential proposes how the ions follow a strain or a field, and directions in which it slides are pinned. That can leave one cell's modulus a fifth too high. The moduli are Voigt's averages, an upper bound. Neighbours are counted within 0.4 Å of the sum of their covalent radii but not across four-membered rings, and their means are over the atoms. The mean bond length averages each kind of bond's median. The formation energy is from the elements' crystals and molecules, whose runs had their own cutoff and k-meshes, with no correction. The electrons' responses are plain r²SCAN's. The spectrum is of independent electrons on a finer mesh, with the empty bands raised by HSE06's shift. Tauc's line is fitted where α is 100,000 to 400,000 per cm. The index is at 1550 nm, from that spectrum alone. The index leaves out the defects' absorption, below the Tauc gap or under 0.25 eV in r²SCAN. A nearly gapless cell's index can be a fifth from the others'.", "check_against_measurements": {"summary": "Against measurements on chalcogenide films and glasses, this method's mean error, and its root-mean-square error in a change, were: density 3% low and 4% (32 cases, and 1 with no value); Young's modulus 14% low and 20% (32 cases); index 7% high and 11% (18 cases); dielectric constant κ 4% high and 24% (8 cases, and 2 with no value); Tauc gap 22% low and 29% (27 cases). Over amorphous materials of all sorts, they were 1% high and 2% for 50 bond lengths, and 1% high and 13% for 53 coordination numbers. Between like materials the Tauc gap did no better than predicting no change. There were too few cases to judge dielectric constant κ. No formation energy or thermal conductivity was compared.", "properties": {"density": {"bar": "met", "least_change_taken_as_resolved": "10%"}, "Young's modulus": {"bar": "missed, with an error in a change of 20%, against a bar of 13% and 44% for predicting no change", "least_change_taken_as_resolved": "22%"}, "refractive index": {"bar": "missed, with an error in a change of 11%, against a bar of 3.5% and 22% for predicting no change", "least_change_taken_as_resolved": "13%"}, "mean bond length": {"bar": "missed, with an error in a change of 2.7% among films, against a bar of 2% and 22% for predicting no change", "least_change_taken_as_resolved": "4%"}, "mean coordination number": {"bar": "missed, with an error in a change of 13% (15% among films), against a bar of 10% and 69% for predicting no change", "least_change_taken_as_resolved": "17%"}}, "failed": {"Tauc gap, between like materials": "an error in a change of 29%, against a bar of 9% and 24% for predicting no change"}}, "atoms_in_the_cell": {"Ge": 42, "S": 58}, "density_g_per_cm3": 3.22, "youngs_modulus_gpa": 22.57, "mean_coordination": 2.84, "mean_bond_length_angstrom": 2.287, "formation_energy_ev_per_atom": -0.231, "static_dielectric_constant": 11.965, "refractive_index": 2.507, "tauc_gap_ev": 1.669, "bulk_modulus_gpa": 18.333, "shear_modulus_gpa": 8.715, "electronic_dielectric_constant": 6.23, "hse06_gap_between_levels_at_gamma_ev": 1.537, "failures": [], "structure_from_the_learned_potential": {"cubic_cell_side_angstrom": 13.565, "positions_angstrom": {"Ge": [[4.235, 6.476, 2.069], [5.448, 12.868, 9.618], [3.393, 4.138, 9.546], [3.106, 11.934, 0.517], [4.399, 10.06, 10.081], [7.603, 12.926, 4.144], [5.753, 7.037, 10.906], [0.717, 6.106, 6.529], [1.627, 1.812, 12.933], [9.632, 4.302, 1.574], [4.858, 7.546, 4.241], [3.947, 4.323, 5.971], [9.12, 13.331, 9.893], [2.572, 1.363, 4.676], [2.177, 7.411, 12.056], [11.242, 2.503, 7.333], [11.755, 8.085, 7.976], [9.484, 1.695, 12.924], [1.367, 11.623, 12.13], [8.339, 9.404, 4.346], [1.546, 0.233, 8.048], [6.325, 10.487, 1.834], [12.197, 12.611, 8.537], [12.091, 3.697, 12.773], [9.338, 9.018, 8.307], [10.928, 7.362, 3.007], [7.824, 13.375, 1.692], [4.093, 7.953, 0.104], [0.713, 6.614, 2.362], [1.36, 9.033, 8.237], [6.655, 2.937, 8.7], [7.661, 13.198, 7.021], [0.162, 6.423, 10.097], [6.602, 4.598, 3.539], [4.622, 0.402, 0.116], [8.976, 6.382, 9.692], [0.603, 0.1, 2.326], [13.247, 9.031, 1.149], [12.463, 13.331, 5.229], [4.871, 10.014, 5.307], [10.647, 4.526, 9.771], [4.558, 0.92, 11.253]], "S": [[5.219, 3.127, 4.558], [12.835, 1.204, 8.571], [6.157, 8.108, 12.796], [7.542, 11.879, 9.206], [8.381, 6.993, 7.669], [11.371, 9.39, 2.26], [10.905, 12.096, 10.303], [7.188, 5.419, 10.691], [13.143, 10.483, 13.112], [4.128, 11.525, 8.386], [5.067, 4.713, 7.923], [5.837, 5.015, 1.5], [3.858, 5.872, 11.32], [13.24, 6.917, 0.418], [7.018, 9.729, 6.106], [1.35, 8.746, 2.649], [12.124, 5.784, 8.299], [0.167, 0.263, 0.102], [11.342, 1.861, 11.735], [9.283, 1.142, 8.145], [2.362, 5.164, 2.192], [8.007, 0.679, 11.574], [1.954, 6.6, 8.494], [9.613, 6.509, 1.404], [1.101, 13.222, 5.781], [6.654, 6.326, 4.911], [3.205, 6.387, 5.468], [5.757, 0.906, 7.698], [9.826, 7.81, 4.895], [13.394, 8.406, 6.38], [7.475, 11.572, 0.345], [9.438, 8.377, 10.556], [5.297, 11.34, 11.568], [5.525, 8.386, 9.147], [0.616, 11.789, 8.928], [11.31, 5.496, 11.789], [12.389, 12.557, 3.137], [8.617, 3.554, 3.448], [5.63, 11.719, 3.572], [9.9, 0.46, 1.121], [11.736, 3.531, 1.418], [7.232, 8.606, 2.513], [8.528, 3.667, 13.306], [9.272, 11.338, 3.846], [0.738, 3.791, 12.464], [0.848, 2.065, 3.251], [2.315, 0.973, 10.954], [11.333, 11.925, 6.604], [6.378, 1.405, 1.034], [5.277, 2.971, 10.73], [2.408, 9.475, 10.9], [4.168, 9.969, 1.291], [11.42, 1.704, 5.195], [13.082, 8.736, 9.765], [12.606, 6.045, 3.769], [2.354, 12.327, 2.635], [3.317, 2.156, 0.715], [2.161, 3.096, 6.344]]}}, "structure_relaxed_by_dft": {"cubic_cell_side_angstrom": 13.63, "positions_angstrom": {"Ge": [[4.238, 6.546, 2.101], [5.457, 12.875, 9.761], [3.4, 4.146, 9.597], [3.148, 11.985, 0.534], [4.374, 10.07, 10.136], [7.737, 13.039, 4.168], [5.742, 7.054, 11.004], [0.69, 6.106, 6.524], [1.623, 1.813, 13.015], [9.652, 4.331, 1.561], [4.919, 7.59, 4.254], [3.961, 4.41, 6.001], [9.157, 13.41, 9.91], [2.6, 1.405, 4.686], [2.134, 7.423, 12.139], [11.381, 2.548, 7.308], [11.806, 8.098, 7.933], [9.535, 1.696, 12.986], [1.468, 11.626, 12.162], [8.369, 9.447, 4.409], [1.588, 0.212, 8.095], [6.358, 10.575, 1.907], [12.28, 12.703, 8.563], [12.125, 3.715, 12.846], [9.379, 9.131, 8.32], [10.957, 7.422, 2.985], [7.872, 13.447, 1.706], [4.059, 8.027, 0.124], [0.693, 6.614, 2.376], [1.386, 8.984, 8.221], [6.684, 2.931, 8.72], [7.632, 13.223, 7.068], [0.1, 6.389, 10.102], [6.628, 4.658, 3.531], [4.662, 0.402, 0.117], [9.045, 6.504, 9.771], [0.638, 0.109, 2.319], [13.318, 9.023, 1.091], [12.582, 13.382, 5.239], [4.899, 10.042, 5.338], [10.56, 4.543, 9.845], [4.564, 0.958, 11.316]], "S": [[5.233, 3.204, 4.583], [12.95, 1.229, 8.613], [6.141, 8.151, 12.888], [7.563, 11.931, 9.279], [8.397, 7.092, 7.743], [11.402, 9.424, 2.138], [10.971, 12.21, 10.334], [7.268, 5.512, 10.797], [13.299, 10.487, 13.11], [4.154, 11.559, 8.447], [5.082, 4.732, 7.973], [5.842, 5.083, 1.497], [3.85, 5.872, 11.405], [13.299, 6.878, 0.408], [7.024, 9.753, 6.168], [1.341, 8.756, 2.622], [12.133, 5.738, 8.292], [0.197, 0.223, 0.094], [11.423, 1.851, 11.818], [9.325, 1.103, 8.131], [2.378, 5.189, 2.344], [8.056, 0.681, 11.62], [1.907, 6.525, 8.525], [9.625, 6.545, 1.392], [1.138, 13.269, 5.797], [6.715, 6.372, 4.928], [3.279, 6.519, 5.577], [5.746, 0.91, 7.788], [9.89, 7.866, 4.908], [13.502, 8.414, 6.356], [7.49, 11.638, 0.376], [9.587, 8.514, 10.581], [5.284, 11.352, 11.639], [5.501, 8.385, 9.22], [0.615, 11.827, 8.971], [11.306, 5.501, 11.832], [12.505, 12.604, 3.144], [8.622, 3.565, 3.431], [5.714, 11.836, 3.655], [9.95, 0.471, 1.135], [11.758, 3.554, 1.437], [7.255, 8.666, 2.577], [8.56, 3.667, 13.352], [9.358, 11.353, 3.924], [0.727, 3.816, 12.608], [0.884, 2.088, 3.226], [2.313, 1.032, 11.0], [11.419, 12.009, 6.624], [6.39, 1.412, 1.101], [5.326, 2.988, 10.774], [2.369, 9.484, 10.909], [4.191, 10.034, 1.38], [11.577, 1.714, 5.186], [13.157, 8.729, 9.742], [12.619, 6.1, 3.786], [2.396, 12.401, 2.643], [3.346, 2.175, 0.694], [2.151, 3.181, 6.314]]}}, "run_times": ["melt and quench on a learned NEP in LAMMPS, and an anneal on PET-MAD-S 1.6, 6 runs (100 atoms): 1,227 to 1,414 s each on 4 vCPUs (AMD EPYC).", "r²SCAN+rVV10 relaxation in VASP, 6 runs (100 atoms): 282 to 1,413 s each on 16 vCPUs (AMD EPYC).", "r²SCAN response to a field in VASP, 4 runs (100 atoms): 868 to 2,356 s each on 16 vCPUs (AMD EPYC, Intel Xeon).", "r²SCAN+rVV10 force constants in VASP, 4 runs (100 atoms): 428 to 745 s each on 16 vCPUs (AMD EPYC).", "r²SCAN+rVV10 elastic constants in VASP, 6 runs (100 atoms): 608 to 1,185 s each on 16 vCPUs (AMD EPYC).", "HSE06 levels in VASP, 4 runs (100 atoms): 107 to 184 s each on 16 vCPUs (AMD EPYC).", "r²SCAN optical spectrum in VASP, 4 runs (100 atoms): 365 to 634 s each on 16 vCPUs (AMD EPYC, Intel Xeon)."]}